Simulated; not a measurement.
{"formula": "LaMnInSe3", "space_group": "Pnma", "property": "Bader charges", "method": {"name": "r²SCAN+rVV10, with Bader's analysis of the density", "program": "our DFT code", "known_error": "In our tests on over 100 crystals, our DFT code's and VASP's mean charges of an element differed by 0.01 e in the median, and by about 0.3 e at most, in perchlorates, where our DFT code's match a calculation with all the electrons."}, "notes": ["A Bader charge is not an oxidation state: in a salt it's usually smaller, and in an alloy it also counts how the atoms share the space.", "Our own script averages the atoms' charges, and gives any maximum of the density on a bond between two like atoms of a non-metal or metalloid to those atoms.", "The remaining notes are on the crystal's structure and ground state.", "Without a U, the gap in r²SCAN+rVV10 of a compound with moments on an open d shell can be several times too narrow.", "r²SCAN+rVV10 can choose the wrong magnetic order, or give one to a crystal that really has none."], "values": {"mean_charges_e": {"La": 1.84, "Mn": 1.05, "In": 0.62, "Se": -1.17}, "mean_basin_volumes_Å3": {"La": 22.1, "Mn": 13.8, "In": 27.7, "Se": 32.5}}, "structure": {"cell": {"a": 12.049, "b": 4.372, "c": 12.229}, "sites": [["La", "4c", 0.011, 0.25, 0.177], ["Mn", "4c", 0.2585, 0.25, 0.8082], ["In", "4c", 0.1669, 0.25, 0.5119], ["Se", "4c", 0.1077, 0.25, 0.9458], ["Se", "4c", 0.2721, 0.25, 0.2046], ["Se", "4c", 0.4618, 0.25, 0.848]], "relaxed_in": "r²SCAN+rVV10", "starting_structure": "a calculated one from the Open Quantum Materials Database"}, "ground_state": {"method": "r²SCAN+rVV10", "program": "our DFT code", "energy_above_hull_meV_per_atom": 62, "magnetic_order": "antiferromagnetic"}, "run_times": {"this_property": ["Our DFT code, r²SCAN+rVV10 single point with Bader charges (48 atoms, 36 k-points, spin-polarised): 3.5 min on 16 vCPUs (AMD EPYC)."]}}